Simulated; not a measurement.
{"formula": "Cd5Se4S", "space_group": "P3m1", "property": "point defect", "of": {"defect": "S vacancy", "site": ["S", "1b", "1/3", "2/3", 0.0207]}, "method": {"name": "r²SCAN+rVV10 supercell at one k-point, searched from several starting structures in PBEsol, corrected for its size, and set against HSE06's band edges", "program": "VASP 6.6.1, with our DFT code for the band edges and the permittivity, and pydefect 0.10.1 for the correction", "known_error": "Seven anion vacancies' levels were 0.6 eV from measured ones on average; formation energies were 0.5 eV off for Schottky and Frenkel pairs, nearly all in halides, and a like calculation of neutral oxygen vacancies was 0.8 eV off."}, "notes": ["Only the nearest neighbours are listed, so longer bonds may be left out."], "caution": "Some of these results are doubtful; see the notes after them.", "structure": {"cell": {"a": 4.281, "c": 34.916}, "sites": [["Cd", "1a", 0, 0, 0], ["Cd", "1a", 0, 0, 0.1952], ["Cd", "1a", 0, 0, 0.3902], ["Cd", "1a", 0, 0, 0.5934], ["Cd", "1a", 0, 0, 0.7966], ["Cd", "1b", "1/3", "2/3", 0.0934], ["Cd", "1b", "1/3", "2/3", 0.2885], ["Cd", "1b", "1/3", "2/3", 0.4918], ["Cd", "1b", "1/3", "2/3", 0.695], ["Cd", "1b", "1/3", "2/3", 0.8983], ["Se", "1a", 0, 0, 0.1193], ["Se", "1a", 0, 0, 0.3145], ["Se", "1a", 0, 0, 0.5177], ["Se", "1a", 0, 0, 0.7209], ["Se", "1a", 0, 0, 0.9241], ["Se", "1b", "1/3", "2/3", 0.4161], ["Se", "1b", "1/3", "2/3", 0.6193], ["Se", "1b", "1/3", "2/3", 0.8225], ["S", "1b", "1/3", "2/3", 0.0207], ["S", "1b", "1/3", "2/3", 0.2159]], "relaxed_in": "r²SCAN+rVV10", "starting_structure": "a calculated one from the Alexandria database"}, "values": {"host_band_gap_eV": 1.57, "stable_charges": [2, 0], "further_charges_may_be_stable": true, "transition_levels": [{"charges": "+2/0", "above_valence_band_eV": 0.68, "below_conduction_band_eV": 0.89}], "formation_energy_with_fermi_level_at_valence_band_top_eV": {"+2": -0.3, "+1": 0.89, "0": 1.06}, "formation_energy_with_fermi_level_in_mid_gap_eV": 1.06, "growth_for_these_energies": {"favours_the_defect": "most", "chemical_potentials_from_elements_at_0_K_eV": {"S": -1.57}, "in_equilibrium_with": ["elemental Cd", "solid CdS from the Materials Project"]}, "opposite_growth": {"chemical_potentials_from_elements_at_0_K_eV": {"S": -0.12}, "in_equilibrium_with": ["elemental Se", "solid CdS from the Materials Project", "solid CdSe from the Materials Project"], "adds_to_formation_energy_eV": 1.45}}, "ground_state": {"method": "r²SCAN+rVV10", "program": "our DFT code", "energy_above_hull_meV_per_atom": 5, "magnetic_order": "none"}, "notes_on_the_results": {"notes": ["Charges from +2 to 0 were calculated, in a supercell of 80 atoms whose images lie 8.6 Å apart. There, at one mean-value k-point, away from Γ, VASP relaxed eight defect structures with PBEsol, and then, with r²SCAN+rVV10, the best at each charge that the defect held. A relaxation stops, often at its first step in the second functional, once it is predicted to gain under 4 meV more in the first or 8 meV in the second, and that gain is counted. One that runs out of steps may have up to 50 meV left. The size correction (after Kumagai and Oba) uses a static permittivity taken as 9.3 to 9.8 by axis. In our DFT code's perturbation theory with r²SCAN a polar vibration is too near zero in frequency to fix the permittivity, and that vibration is taken as real and very soft. Of two sites it is on the one that is lowest at a charge of +2, by 0.16 eV in PBEsol. Its other charges were started only there, and on another site its levels may differ.", "Aligned by the mean electrostatic potential, HSE06's valence-band top lies 0.27 eV below r²SCAN+rVV10's, and its conduction-band bottom 0.25 eV above r²SCAN+rVV10's, whose gap is 1.05 eV with the supercell's settings. Unless it is said below, a deep level stays put while those edges move, so its depth changes by that edge's shift.", "The level (+2/0) takes more than one electron at once (negative U), and there the charge +1 lies 0.51 eV higher.", "At a charge of +2, one Cd atom nearby moves 1.2 Å away from the site, and then has 3 Se at 2.55 to 2.58 Å and 1 S at 2.99 Å. At a charge of 0, its 4 nearest Cd (at first 2.54 to 2.58 Å away) move by up to 0.8 Å outwards and 0.7 Å inwards.", "These energies put the crystal 5 meV per atom above its competing phases of other formulas, which is within the functional's error, so it is taken as level with them, which narrows the chemical potentials' range or fixes them.", "No run was made at a negative charge, since the search stops where PBEsol shows no level of the defect's own for more electrons, so such a state isn't ruled out. Not every starting structure settled in the search for a distortion that traps an electron at a charge of +2, so a lower state at a charge of +1 may have been missed.", "With the Fermi level less than 0.15 eV above the valence-band top its energy is below zero, so it would form until it had pushed the Fermi level back.", "The remaining notes are on the crystal's structure and ground state.", "At its size, the gap in r²SCAN+rVV10 is typically 20 to 40% too narrow, by our tests, and can be under half the real one."]}, "run_times": {"this_property": ["Our DFT code, r²SCAN single point (20 atoms, 27 k-points): 28 s on 4 vCPUs (AMD EPYC).", "Our DFT code, r²SCAN single point (20 atoms, 144 k-points): 23 s on 16 vCPUs (AMD EPYC).", "Our DFT code, r²SCAN single point with band energies (20 atoms, 27 k-points, bands at 26 k-points): 19 s on 16 vCPUs (AMD EPYC).", "Our DFT code, r²SCAN single point with band energies (20 atoms, 27 k-points, bands at 6 k-points): 28 s on 4 vCPUs (AMD EPYC).", "Our DFT code, HSE06 single point (20 atoms, 49 k-points): 3.8 min on 16 vCPUs (AMD EPYC).", "Our DFT code, r²SCAN single point with band energies (20 atoms, 49 k-points, bands at 4 k-points): 1.7 min on 4 vCPUs (AMD EPYC 7R43).", "Our DFT code, r²SCAN DFPT Γ-point phonons, permittivity and Born charges with their ground state (20 atoms, 64 k-points, 200-point k-mesh for the density and further k-points of its own for the field's response): 6.2 min on 16 vCPUs (Intel Xeon 6975P-C).", "pydefect, finite-size charge corrections, 14 runs: 2 to 6 s each on 4 vCPUs, summing to 44 s.", "Its runs, timed or not, include those on the perfect crystal, and any on an element, but not those behind its hull of competing phases."]}}